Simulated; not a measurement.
{"formula": "LiTiF5", "space_group": "Immm", "property": "relaxed structure and formation energy", "method": {"name": "r²SCAN", "program": "dft", "known_error": "On oxides and halides in our tests, it missed measured formation enthalpies by 0.07 eV per atom and volumes by 1% on average. Its competing phases and elements may have used any of our builds. Put on one zero, their energies agreed within 0.13 meV per atom in nine of ten, but about one magnetic run in fifty ended in another state."}, "notes": ["A learned potential took the relaxation's first steps, and DFT finished it. No distortion of lower symmetry was looked for, except any that an order of spins or orbitals brings, so the crystal may be unstable against one.", "The hull is built from a list of measured and predicted phases of these elements, in the same method. Most of those were relaxed by a learned potential and then loosely by DFT, which in a few left the potential's cell as it was.", "In our tests the cohesive energies of 22 transition metals missed by 0.4 eV per atom on average, and a compound carries its elements' errors in proportion.", "A label such as F1 counts that element's sites, in the structure's order.", "The formation energy is relative to bcc Li, ω-Ti (lower in r²SCAN than its usual form) and F₂ molecules.", "The gap of a halide in r²SCAN is typically 25 to 35% too narrow, by our tests."], "structure": {"cell": {"a": 3.847, "b": 6.366, "c": 7.385}, "sites": [["Li", "2a", 0, 0, 0], ["Ti", "2c", 0.5, 0.5, 0], ["F", "2d", 0.5, 0, 0.5], ["F", "4h", 0, 0.289, 0.5], ["F", "4i", 0, 0, 0.2508]], "relaxed_in": "r²SCAN", "before_relaxation": {"source": "a calculated one from the Alexandria database", "space_group": "Immm", "cell": {"a": 3.891, "b": 6.483, "c": 7.513}, "sites": [["Li", "2a", 0, 0, 0], ["Ti", "2c", 0.5, 0.5, 0], ["F", "2d", 0.5, 0, 0.5], ["F", "4h", 0, 0.2872, 0.5], ["F", "4i", 0, 0, 0.2526]]}}, "values": {"formation_energy_eV_per_atom": -3.514, "energy_above_hull_meV_per_atom": 34, "cohesive_energy_eV_per_atom": 5.04, "band_gap_eV": 4.49, "gap_is_direct": false, "least_direct_gap_eV": 4.59, "density_g_per_cm3": 2.75, "volume_Å3_per_atom": 12.92, "magnetic_order": "none", "dimensions_of_bonding": 3, "is_polar": false, "nearest_neighbours_Å": {"Ti–F": 1.84, "Li–F": 1.85}, "neighbours": {"Li": "6 F (2 at 1.85 and 4 at 2.35 Å, the nearest two 180° apart)", "Ti": "6 F (4 at 1.84 and 2 at 1.92 Å) [TiF₆ octahedron]", "F1": "2 Ti at 1.92 Å (180° apart)", "F2": "1 Ti at 1.84 Å and 2 Li at 2.35 Å", "F3": "1 Ti at 1.84 Å and 1 Li at 1.85 Å"}, "shortest_distances_of_other_pairs_Å": {"Li–Ti": 3.69, "Li–Li": 3.85, "Ti–Ti": 3.85}, "lowest_mixture_of_other_formulas": [{"formula": "Li2TiF6", "space_group": "P4_2/mnm", "share_of_atoms": 0.643, "formation_energy_eV_per_atom": -3.507, "structure_is_from": "the Materials Project"}, {"formula": "TiF4", "space_group": "Pnma", "share_of_atoms": 0.357, "formation_energy_eV_per_atom": -3.623, "structure_is_from": "the Materials Project"}], "energy_above_that_mixture_meV_per_atom": 34}, "notes_on_the_results": {"notes": ["Through its 6 F, Li shares edges with 2 Li, and corners with 6 Ti. Through its 6 F, Ti shares corners with 6 Li and 2 Ti (Ti–F–Ti 180°).", "Another structure of this formula, one from Alexandria in space group C2/c, lies 22 meV per atom below the crystal. That structure has a formation energy of −3.537 eV per atom and 12.9 Å³ per atom, and is listed with 14 atoms in its primitive cell. On its own mesh of k-points, that structure's gap is 4.7 eV in r²SCAN.", "No moments survive from a start with parallel spins.", "The band gap is indirect, from Γ to the zone-boundary point k = (0, 0.5, 0.5). The least direct gap lies at Γ. Here k is in the reciprocal axes of the conventional cell."]}, "run_times": {"relaxation_and_ground_state": ["The learned potential PET-MAD, first guess at the structure, which DFT may not use (7 atoms): 21 s on 4 vCPUs (AMD EPYC).", "r²SCAN single point (7 atoms, 96 k-points, spin-polarised): 8 s on 4 vCPUs (Intel Xeon).", "r²SCAN relaxation (7 atoms, 96 k-points, 6 steps): 10 s on 4 vCPUs (Intel Xeon).", "r²SCAN relaxation (7 atoms, 500 k-points, 2 steps): 5 s on 16 vCPUs (Intel Xeon).", "r²SCAN single point with band energies, 3 runs (7 atoms, 96 k-points): from 5 s (bands at 20 k-points) to 9 s (bands at 123 k-points) on 4 vCPUs (Intel Xeon), summing to 19 s.", "Together these used 5.2 vCPU-minutes."]}}